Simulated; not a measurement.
{"formula": "Sr3Al2N4", "space_group": "Pnna", "property": "electric field gradients and quadrupole couplings", "method": {"name": "r²SCAN", "program": "dft", "known_error": "In our tests on 74 crystals, 83 quadrupole couplings of various elements lay typically 10% from the measured ones, and within 25% four times in five, though small ones can be far off."}, "notes": ["The gradients are for atoms at rest. Vzz is the tensor's principal value of largest size. A coupling is the size of eQVzz/h, for the isotope's tabulated quadrupole moment Q (Stone, IAEA, INDC(NDS)-0833, 2021). A site's number counts its element's sites in the structure's order.", "The remaining notes are on the crystal's structure and ground state.", "The gap in r²SCAN is typically 20 to 30% too narrow, by our tests."], "caution": "Some of these results are doubtful; see the notes after them.", "structure": {"cell": {"a": 5.908, "b": 9.981, "c": 9.565}, "sites": [["Sr", "4c", 0.25, 0, 0.0949], ["Sr", "8e", 0.1167, 0.1551, 0.4151], ["Al", "4c", 0.25, 0, 0.77], ["Al", "4d", 0.6697, 0.25, 0.25], ["N", "8e", 0.0205, 0.0973, 0.6703], ["N", "8e", 0.132, 0.646, 0.6283]], "relaxed_in": "r²SCAN", "starting_structure": "a calculated one from the Materials Project"}, "values": {"sites": {"Sr1": {"Vzz_1e21_V_per_m2": 6.71, "asymmetry": 0.05, "isotope": "87Sr", "quadrupole_coupling_size_MHz": 49.5, "highest_NQR_line_MHz": 8.24}, "Sr2": {"Vzz_1e21_V_per_m2": -8.05, "asymmetry": 0.91, "isotope": "87Sr", "quadrupole_coupling_size_MHz": 59.3, "highest_NQR_line_MHz": 9.2}, "Al1": {"Vzz_1e21_V_per_m2": -1.71, "asymmetry": 0.4, "Vzz_axis": "along b", "isotope": "27Al", "quadrupole_coupling_size_MHz": 6.05, "highest_NQR_line_MHz": 1.76}, "Al2": {"Vzz_1e21_V_per_m2": -2.11, "asymmetry": 0.23, "Vzz_axis": "at 32° to its shortest bond (to N)", "isotope": "27Al", "quadrupole_coupling_size_MHz": 7.46, "highest_NQR_line_MHz": 2.22}, "N1": {"Vzz_1e21_V_per_m2": -1.62, "asymmetry": 0.93, "isotope": "14N", "quadrupole_coupling_size_MHz": 0.8, "highest_NQR_line_MHz": 0.786}, "N2": {"Vzz_1e21_V_per_m2": 1.63, "asymmetry": 0.76, "isotope": "14N", "quadrupole_coupling_size_MHz": 0.807, "highest_NQR_line_MHz": 0.759}}}, "ground_state": {"method": "r²SCAN", "program": "dft", "energy_above_hull_meV_per_atom": 0, "magnetic_order": "none"}, "notes_on_the_results": {"notes": ["By Löwdin's projections, Al1's p orbital along the axis of Vzz holds 0.48 electrons, and the two across it 0.52 each on average; Al2's p orbital along the axis of Vzz holds 0.48 electrons, and the two across it 0.50 each on average. These counts move charge from anions to cations, so they compare only between sites with like neighbours, and to about 0.03 electron. In our tests an imbalance of under 0.2 electron followed the gradient poorly.", "Where the asymmetry is near 1, Vzz's sign and axis say little.", "The remaining notes are on the crystal's structure and ground state.", "Learned potentials relaxed some other structures of this formula and put them higher, and DFT didn't calculate them, so one may still be lower."]}, "run_times": {"this_property": ["r²SCAN single point with electric field gradients (36 atoms, 72 k-points): 11 s on 16 vCPUs (AMD EPYC).", "r²SCAN single point (36 atoms, 72 k-points): 15 s on 16 vCPUs (AMD EPYC).", "Together these used 6.9 vCPU-minutes."]}}